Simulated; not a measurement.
{"formula": "Na2ThAs2", "space_group": "P-3m1", "property": "refractive index and optical absorption", "method": {"name": "r²SCAN+rVV10 by independent particles, moved to HSE06's gap, without excitons, local fields, phonons or spin–orbit coupling", "program": "dft", "known_error": "In our tests on 54 crystals with direct gaps over 1.2 eV, it missed the refractive index measured below the gap by 3% on average, while Abbe numbers were about a quarter too high, and absorption near the edge was often only half the measured."}, "notes": ["The onsets share the error of HSE06's gap. In our tests on 150 semiconductors to which it gave 1 to 4 eV, HSE06 missed the measured gap by 0.3 eV on average, and was up to about 1 eV too narrow in ionic ones.", "Coordinates of k are in the reciprocal axes of the conventional cell.", "The remaining notes are on the crystal's structure and ground state.", "The gap in r²SCAN+rVV10 is typically 20 to 30% too narrow, by our tests."], "caution": "Some of these results are doubtful; see the notes after them.", "values": {"refractive_index_at_long_wavelengths": 3.01, "electronic_permittivity": 9.06, "refractive_index_at_589_nm": 4.24, "refractive_index_at_589_nm_by_polarisation": {"across c": 4.53, "along c": 3.58}, "birefringence_at_long_wavelengths": 0.374, "birefringence_at_589_nm": 0.948, "abbe_number": null, "onset_of_direct_absorption_at_1_per_μm_eV": 2.09, "onset_above_band_gap_eV": 0.29, "onset_of_direct_absorption_at_10_per_μm_eV": 2.21, "direct_absorption_at_589_nm_per_μm": 1.7, "efficiency_of_an_ideal_solar_cell_0.5_μm_thick_by_direct_absorption_percent": 17.2}, "structure": {"cell": {"a": 4.477, "c": 7.509}, "sites": [["Na", "2d", "1/3", "2/3", 0.3795], ["Th", "1a", 0, 0, 0], ["As", "2d", "1/3", "2/3", 0.7924]], "relaxed_in": "r²SCAN+rVV10", "starting_structure": "a calculated one from the Alexandria database"}, "ground_state": {"method": "r²SCAN+rVV10", "program": "dft", "energy_above_hull_meV_per_atom": 0, "magnetic_order": "none"}, "notes_on_the_results": {"notes": ["Every transition is moved up by 0.24 eV, which makes the least direct gap 2.09 eV, as in HSE06. The band gap in HSE06 is 1.80 eV, and without phonons nothing is absorbed between the two.", "The transition across r²SCAN+rVV10's least direct gap, at a point near k = (0.32, 0, 0.39), is weak: its Kane energy 2|p|²/m is 0.61 eV, as a mean over polarisations (0.64 across c and 0.56 along c). The first transition at that point whose mean Kane energy is 1 eV or more lies 0.19 eV higher.", "Up to 9 eV, the mean ε₂, smoothed by 0.1 eV, has peaks of 15 at 2.5 eV, 15 at 3.4 eV and 9.8 at 6.1 eV.", "Light of 589 nm lies above the direct gap, so the index there is the real part of a complex one, which we haven't tested and which can change fast with the wavelength. The mean index rises by 0.0419 from 656 to 486 nm, for an Abbe number of 77.8, which doesn't count, since the crystal absorbs at or near those wavelengths.", "Sunlight (AM1.5G) offers 19.7 mA/cm² above the band gap of 1.80 eV, of which a film 500 nm thick on a mirror, with no reflection at its front, absorbs 12.6 by direct transitions. With only the radiative loss of a perfect absorber with that gap, a film's efficiency would be 17.2%.", "Spin–orbit coupling, which is left out, narrows the least direct gap by 0.07 eV, and may move the onsets by as much."]}, "run_times": {"this_property": ["HSE06 single point with band energies (5 atoms, 75 k-points, bands at 7 k-points): 20 s on 16 vCPUs (Intel Xeon).", "r²SCAN+rVV10 single point with independent-particle optics (5 atoms, 196 k-points, 67 bands, k·p interpolation between the k-points): 32 s on 4 vCPUs (Intel Xeon).", "r²SCAN+rVV10 single point with independent-particle optics (5 atoms, 196 k-points, 1 k-point for the optics, 22 empty bands): 15 s on 4 vCPUs (Intel Xeon).", "Together these used 8.5 vCPU-minutes."]}}